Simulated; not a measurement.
{"material": "amorphous SiO₂/largely crystalline HfO₂ with an oxide layer of 50% Ce and 50% Yb, at 3.6×10¹⁴ cations/cm²", "family": "thinner and thicker dipole layers between amorphous silica and largely crystalline hafnia", "design": {"dopant": "Ce", "codopant": "Yb", "share": 50, "cations": 4}, "added_cations_1e14_per_cm2": {"Ce": 1.81, "Yb": 1.81}, "method": "Learned potentials made this structure. NEP89 quenched the two films, and PET-MAD relaxed them, and then, with every mass set to 25 u, melted the middle of the stack at 5000 K, held it at 3200 K for 4.5 ps, cooled it to 1400 K in 9 ps and then to 100 K, and relaxed it. r²SCAN in VASP at 420 eV (PAW, Γ point, dipole correction) then relaxed it for up to 12 steps, towards 0.12 eV/Å. Atoms tagged 0 stayed where the potentials put them, and those tagged 2 moved as one body. A threshold shift is the vacuum step of a blank, which is the same stack with a layer of HfO₂, less this stack's. The learned potential is poor for open 4f shells, so it melted Lu in place of Yb, and only the DFT relaxation tells the two apart. There Yb is trivalent, with its 4f electrons held in the core, so their levels are left out of the gap. Our DFT code has no PAW file of Eu, Gd or Yb with 4f in the core, so VASP calculated these cells. The undoped ones are our DFT code's. The blank's layer has as many cations as this one. What HSE06 adds to the blank is taken from a blank with eight. No cell was tested for whether bonds still join the silica to the hafnia.", "check_against_measurements": "At this dose the method failed its check. With La, Al and Y, mean shifts from the blank were 0.165 V off, where predicting no shift gives 0.166, though the three came out in the measured order. From the stack with no layer, which wasn't the check's zero, they were 0.05 V off. The measured values were interpolated or scaled from other doses, and the other elements and quantities are unchecked at this one. No measured shift was compared for Ce. No measured shift was compared for Yb.", "limits": "There is no silicon channel, gate metal or fixed charge, and the layer was put at the interface by hand. The potentials have no explicit long-range electrostatics. PET-MAD's energies favour large dipoles more than r²SCAN's do, so it probably exaggerates differences between layers. The slab's free faces can set its gap. The melt's height is fixed by an assumed volume for each oxide, which the added thickness mostly repeats.", "note": "This is one small glass. Its step scatters from glass to glass by 0.6 to 1.2 V, depending on the layer, so only the mean of many is a prediction. A state's shares are of its weight inside VASP's PAW spheres, and another division would give other shares.", "zero_of_the_shifts": "The blank only adds HfO₂ to HfO₂, which should shift nothing, yet its vacuum step lies 0.21 ± 0.05 V from that of the stack with no layer, for an unknown cause. So the zero of these shifts is unsure by about that much, and those from the blank were mostly more negative than the measured ones.", "threshold_shift_of_all_cells_V": {"mean": -0.228, "standard_error": 0.074, "cells": 122, "mean_from_the_stack_with_no_layer": -0.015}, "r2SCAN": {"vacuum_step_hafnia_less_silica_eV": -0.306, "slab_gap_eV": 0.339, "highest_filled_state_shares": {"Si": 0.0, "O": 0.94, "Hf": 0.06, "Yb": 0.0, "Ce": 0.0}, "lowest_empty_state_shares": {"Si": 0.0, "O": 0.02, "Hf": 0.0, "Yb": 0.0, "Ce": 0.98}, "threshold_shift_V": -1.63, "largest_force_left_eV_per_angstrom": 0.151, "dopants": {"Ce": {"effective_coordination_number": 4.72, "oxygen_bond_angstrom": 2.22, "share_of_its_oxygens_on_Si": 0.5, "share_of_its_oxygens_on_Hf": 0.5}, "Yb": {"effective_coordination_number": 5.38, "oxygen_bond_angstrom": 2.248, "share_of_its_oxygens_on_Si": 0.3, "share_of_its_oxygens_on_Hf": 0.9}}, "Si_O_Si_bridges": 43, "oxygens_on_one_Si": 10, "O_O_bonds": 0}, "structure_from_the_learned_potentials": {"cell_angstrom": [10.5, 10.5, 28.0], "elements": "Si O O O O Si Si O O O Si O Si O O Si Si O Si Si O O O O O O O Si O O Si O O O O O O O Si O Si Si O O Si O Si O O O O Si O O O O Si O O O Si O O Si O O Si O O Si Si Si O Hf Hf O O O O O O O O Hf O Hf O O O O O Hf O Hf O Hf O O O O O Hf Hf O O Hf Hf O O O O O Hf Hf O O O O Hf Hf O O O O Hf Hf O O O O Hf Hf O O Hf Hf O Hf Hf O O O Hf O Yb Ce O O O O O Ce O O Yb", "tags": "00000101101101110010101010110010110000110110010101101101111000011010010022122212111111222121212112212111221211122211112212211211122222211221221111111111111", "positions_angstrom": [[2.89, 8.423, 5.905], [7.888, 6.806, 6.253], [8.286, 2.009, 7.232], [9.665, 8.575, 5.757], [4.387, 8.602, 5.33], [9.394, 1.815, 12.495], [6.776, 9.222, 8.786], [4.202, 3.622, 9.687], [6.503, 7.38, 15.14], [8.072, 8.752, 7.923], [0.48, 9.881, 12.436], [10.063, 5.712, 13.068], [1.938, 3.24, 6.972], [7.125, 10.379, 9.841], [8.31, 7.63, 13.438], [7.909, 6.418, 9.744], [1.843, 8.073, 8.446], [3.144, 2.26, 6.492], [9.546, 7.078, 12.424], [1.388, 6.0, 6.447], [5.738, 1.908, 10.667], [4.971, 0.527, 5.74], [3.416, 8.285, 12.481], [1.742, 9.541, 5.548], [8.999, 6.865, 10.89], [8.966, 5.626, 8.441], [6.803, 5.403, 10.504], [6.997, 6.637, 13.788], [0.643, 9.047, 7.905], [0.4, 2.81, 6.668], [0.596, 1.259, 10.185], [2.182, 4.626, 6.209], [4.364, 6.66, 10.552], [9.344, 6.524, 15.785], [7.006, 9.18, 5.495], [5.868, 2.868, 6.184], [1.496, 6.551, 7.978], [10.315, 5.756, 6.149], [3.584, 8.048, 10.862], [6.839, 7.693, 9.544], [8.16, 8.385, 6.328], [6.803, 0.772, 11.163], [8.029, 1.641, 11.678], [10.125, 0.452, 6.277], [8.85, 5.644, 6.818], [2.204, 1.686, 10.197], [0.329, 9.528, 6.367], [2.173, 8.027, 10.017], [4.987, 1.571, 8.244], [10.45, 2.248, 11.323], [4.714, 4.624, 12.208], [9.874, 1.693, 7.249], [0.572, 10.277, 10.841], [6.078, 0.011, 12.371], [2.157, 7.042, 5.47], [7.47, 5.144, 14.07], [5.475, 5.828, 11.395], [2.29, 4.135, 11.286], [0.11, 8.312, 12.521], [5.635, 9.435, 7.66], [4.702, 1.822, 6.651], [6.578, 3.609, 8.546], [3.113, 8.473, 7.522], [3.291, 3.925, 12.581], [9.788, 0.318, 13.061], [1.97, 3.516, 8.557], [2.649, 3.272, 9.966], [10.328, 1.296, 8.734], [8.047, 4.34, 6.354], [5.452, 2.707, 9.294], [7.188, 3.207, 7.076], [5.518, 9.542, 6.046], [3.538, 2.118, 20.843], [0.038, 0.648, 22.236], [2.22, 5.171, 15.919], [7.034, 2.118, 20.847], [5.283, 4.605, 22.612], [5.289, 7.047, 22.663], [4.6, 0.661, 17.735], [5.29, 9.855, 22.609], [4.196, 0.561, 14.689], [6.708, 1.965, 16.521], [8.943, 8.013, 19.163], [3.508, 9.477, 18.277], [10.069, 8.883, 16.973], [10.374, 3.823, 17.984], [0.035, 4.646, 20.656], [0.032, 7.369, 20.85], [0.043, 9.897, 20.651], [8.577, 3.309, 19.009], [1.791, 9.852, 22.607], [5.422, 7.138, 17.011], [3.535, 4.647, 20.657], [3.402, 2.37, 18.36], [0.036, 2.121, 20.849], [6.968, 3.424, 17.875], [1.623, 6.839, 14.928], [3.536, 7.367, 20.853], [8.784, 4.606, 22.611], [0.495, 3.975, 15.906], [7.04, 7.365, 20.844], [0.683, 0.114, 17.327], [9.358, 4.816, 14.76], [9.282, 2.748, 13.81], [1.79, 1.794, 22.659], [3.539, 0.648, 22.234], [5.649, 0.299, 16.026], [8.782, 7.05, 22.67], [1.279, 5.749, 17.63], [9.969, 1.689, 17.607], [7.642, 10.196, 15.599], [3.542, 9.892, 20.652], [7.036, 5.899, 22.24], [8.784, 3.236, 21.138], [5.232, 3.092, 18.917], [2.636, 4.241, 14.029], [2.283, 9.358, 16.598], [4.769, 8.964, 16.39], [7.035, 0.65, 22.238], [8.786, 8.485, 21.135], [4.941, 8.059, 18.802], [1.784, 4.602, 22.611], [8.79, 9.858, 22.603], [0.743, 0.942, 15.55], [8.394, 8.257, 15.854], [1.786, 8.483, 21.135], [3.892, 6.324, 16.08], [1.753, 8.429, 18.962], [2.222, 0.671, 18.491], [5.284, 1.799, 22.666], [5.285, 3.238, 21.138], [5.289, 8.484, 21.136], [1.78, 7.044, 22.665], [7.037, 9.895, 20.654], [0.031, 5.898, 22.241], [7.699, 6.444, 18.988], [7.331, 7.788, 17.446], [1.787, 3.236, 21.136], [3.533, 5.897, 22.243], [9.393, 5.652, 18.461], [8.784, 1.798, 22.665], [7.037, 4.643, 20.656], [0.192, 7.342, 18.287], [8.549, 3.743, 16.44], [8.885, 1.666, 15.736], [3.947, 0.196, 12.167], [3.146, 3.125, 16.525], [5.964, 6.819, 12.583], [3.438, 2.298, 12.751], [1.652, 3.26, 18.914], [1.85, 10.263, 13.232], [2.917, 8.354, 14.784], [4.298, 9.449, 10.43], [6.398, 5.401, 17.777], [2.478, 1.96, 14.798]]}, "structure_after_r2SCAN": {"cell_angstrom": [10.5, 10.5, 28.0], "elements": "Si O O O O Si Si O O O Si O Si O O Si Si O Si Si O O O O O O O Si O O Si O O O O O O O Si O Si Si O O Si O Si O O O O Si O O O O Si O O O Si O O Si O O Si O O Si Si Si O Hf Hf O O O O O O O O Hf O Hf O O O O O Hf O Hf O Hf O O O O O Hf Hf O O Hf Hf O O O O O Hf Hf O O O O Hf Hf O O O O Hf Hf O O O O Hf Hf O O Hf Hf O Hf Hf O O O Hf O Yb Ce O O O O O Ce O O Yb", "tags": "00000101101101110010101010110010110000110110010101101101111000011010010022122212111111222121212112212111221211122211112212211211122222211221221111111111111", "positions_angstrom": [[2.89, 8.423, 5.905], [7.888, 6.806, 6.253], [8.286, 2.009, 7.232], [9.665, 8.575, 5.757], [4.387, 8.602, 5.33], [9.512, 1.823, 12.372], [6.776, 9.222, 8.786], [4.234, 3.62, 9.664], [6.624, 7.345, 14.952], [8.072, 8.752, 7.923], [0.582, 9.884, 12.323], [10.234, 5.7, 12.913], [1.938, 3.24, 6.972], [7.188, 10.411, 9.776], [8.448, 7.627, 13.3], [7.966, 6.432, 9.705], [1.843, 8.073, 8.446], [3.144, 2.26, 6.492], [9.695, 7.07, 12.308], [1.388, 6.0, 6.447], [5.793, 1.899, 10.655], [4.971, 0.527, 5.74], [3.522, 8.291, 12.375], [1.742, 9.541, 5.548], [9.095, 6.895, 10.796], [8.966, 5.626, 8.441], [6.876, 5.39, 10.43], [7.131, 6.622, 13.607], [0.643, 9.047, 7.905], [0.4, 2.81, 6.668], [0.688, 1.239, 10.111], [2.182, 4.626, 6.209], [4.412, 6.634, 10.44], [9.469, 6.502, 15.605], [7.006, 9.18, 5.495], [5.868, 2.868, 6.184], [1.496, 6.551, 7.978], [10.315, 5.756, 6.149], [3.682, 8.043, 10.764], [6.869, 7.703, 9.552], [8.16, 8.385, 6.328], [6.912, 0.794, 11.104], [8.157, 1.68, 11.531], [10.125, 0.452, 6.277], [8.85, 5.644, 6.818], [2.296, 1.647, 10.105], [0.329, 9.528, 6.367], [2.23, 8.05, 10.0], [4.987, 1.571, 8.244], [10.603, 2.256, 11.252], [4.785, 4.651, 12.132], [9.874, 1.693, 7.249], [0.625, 10.249, 10.726], [6.228, 0.014, 12.324], [2.157, 7.042, 5.47], [7.633, 5.129, 13.838], [5.545, 5.833, 11.29], [2.328, 4.149, 11.229], [0.256, 8.31, 12.44], [5.635, 9.435, 7.66], [4.702, 1.822, 6.651], [6.578, 3.609, 8.546], [3.113, 8.473, 7.522], [3.374, 3.927, 12.482], [9.875, 0.315, 12.943], [1.97, 3.516, 8.557], [2.687, 3.258, 9.936], [10.328, 1.296, 8.734], [8.047, 4.34, 6.354], [5.475, 2.695, 9.291], [7.188, 3.207, 7.076], [5.518, 9.542, 6.046], [3.684, 2.075, 20.506], [0.184, 0.604, 21.9], [2.379, 5.095, 15.815], [7.18, 2.074, 20.511], [5.429, 4.562, 22.276], [5.435, 7.003, 22.327], [4.75, 0.616, 17.478], [5.436, 9.811, 22.272], [4.308, 0.544, 14.463], [6.82, 1.934, 16.226], [9.075, 7.935, 18.854], [3.65, 9.453, 18.015], [10.204, 8.849, 16.722], [10.502, 3.769, 17.779], [0.181, 4.602, 20.319], [0.178, 7.326, 20.514], [0.189, 9.853, 20.315], [8.692, 3.267, 18.714], [1.937, 9.808, 22.27], [5.565, 7.109, 16.77], [3.681, 4.603, 20.321], [3.556, 2.309, 18.129], [0.182, 2.077, 20.513], [7.094, 3.387, 17.577], [1.723, 6.739, 14.816], [3.682, 7.323, 20.517], [8.93, 4.562, 22.275], [0.631, 3.948, 15.726], [7.186, 7.321, 20.508], [0.792, 0.063, 17.168], [9.499, 4.802, 14.596], [9.414, 2.758, 13.669], [1.936, 1.75, 22.323], [3.685, 0.604, 21.898], [5.783, 0.262, 15.785], [8.928, 7.006, 22.334], [1.443, 5.688, 17.48], [10.094, 1.638, 17.403], [7.755, 10.15, 15.404], [3.688, 9.848, 20.316], [7.182, 5.856, 21.903], [8.93, 3.192, 20.802], [5.382, 3.052, 18.622], [2.712, 4.205, 13.919], [2.408, 9.385, 16.326], [4.872, 8.921, 16.124], [7.181, 0.606, 21.902], [8.932, 8.442, 20.799], [5.083, 8.05, 18.53], [1.93, 4.558, 22.275], [8.936, 9.815, 22.267], [0.837, 0.904, 15.38], [8.525, 8.238, 15.653], [1.932, 8.439, 20.799], [4.016, 6.298, 15.843], [1.876, 8.42, 18.635], [2.372, 0.635, 18.232], [5.43, 1.755, 22.329], [5.431, 3.194, 20.801], [5.435, 8.44, 20.8], [1.926, 7.0, 22.329], [7.183, 9.852, 20.318], [0.177, 5.854, 21.905], [7.835, 6.369, 18.701], [7.444, 7.756, 17.216], [1.933, 3.192, 20.799], [3.679, 5.854, 21.906], [9.517, 5.595, 18.155], [8.93, 1.754, 22.328], [7.183, 4.599, 20.32], [0.313, 7.277, 18.033], [8.681, 3.685, 16.196], [9.025, 1.602, 15.534], [4.087, 0.197, 12.098], [3.283, 3.078, 16.306], [6.062, 6.848, 12.44], [3.534, 2.3, 12.591], [1.807, 3.203, 18.627], [1.968, 10.315, 13.057], [3.018, 8.244, 14.637], [4.447, 9.418, 10.337], [6.53, 5.362, 17.477], [2.539, 1.93, 14.626]]}, "run_times": ["melt and quench of 2 cells with the learned potential PET-MAD, 64 runs (155 atoms): 1,972 to 4,486 s each on 4 vCPUs (AMD EPYC, Intel Xeon).", "r²SCAN relaxation in VASP, 128 runs (155 atoms): 1,279 to 12,850 s each on 16 vCPUs (AMD EPYC, Intel Xeon).", "HSE06 single point in VASP, 4 runs (155 atoms): 1,274 to 2,523 s each on 16 vCPUs (AMD EPYC, Intel Xeon)."]}